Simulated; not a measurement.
{"material": "amorphous SiO₂/largely crystalline HfO₂ with an oxide layer of 75% Na and 25% Ta", "family": "dipole layers between amorphous silica and largely crystalline hafnia", "design": {"dopant": "Na", "codopant": "Ta", "share": 25}, "added_cations_1e14_per_cm2": {"Na": 5.44, "Ta": 1.81}, "method": "Learned potentials made this structure. NEP89 quenched the two films, and PET-MAD relaxed them, and then, with every mass set to 25 u, melted the middle of the stack at 5000 K, held it at 3200 K for 4.5 ps, cooled it to 1400 K in 9 ps and then to 100 K, and relaxed it. r²SCAN at 500 eV (PAW, Γ point, dipole correction) then relaxed it for up to 12 steps, towards 0.12 eV/Å. Atoms tagged 0 stayed where the potentials put them, and those tagged 2 moved as one body. The undoped stacks' and crystalline oxides' values were calculated beforehand in the DFT code, with the same PAW files. A threshold shift is the vacuum step of a blank, which is the same stack with a layer of HfO₂, less this stack's.", "check_against_measurements": "This method missed its check: for six elements, differences between mean shifts were 0.32 V off, where 0.25 was allowed and predicting no change gives 0.44. That supports a large change's direction, and not its size. The other quantities are unchecked. No measured shift was compared for Na.", "limits": "There is no silicon channel, gate metal or fixed charge, and the layer was put at the interface by hand. The potentials have no explicit long-range electrostatics. PET-MAD's energies favour large dipoles more than r²SCAN's do, so it probably exaggerates differences between layers. The slab's free faces can set its gap. The melt's height is fixed by an assumed volume for each oxide, which the added thickness mostly repeats.", "note": "This is one small glass. Its step scatters from glass to glass by 0.6 to 1.2 V, depending on the layer, so only the mean of many is a prediction. A state's shares are as the DFT code divides it among the atoms, and another division would give other shares.", "zero_of_the_shifts": "The blank only adds HfO₂ to HfO₂, which should shift nothing, yet its vacuum step lies 0.26 ± 0.05 V from that of the stack with no layer, for an unknown cause. So the zero of these shifts is unsure by about that much, and those from the blank were mostly more negative than the measured ones.", "threshold_shift_of_all_cells_V": {"mean": -1.334, "standard_error": 0.088, "cells": 127, "mean_from_the_stack_with_no_layer": -1.066}, "r2SCAN": {"vacuum_step_hafnia_less_silica_eV": 0.537, "slab_gap_eV": 3.146, "highest_filled_state_shares": {"O": 0.95, "Si": 0.0, "Hf": 0.05, "Na": 0.0, "Ta": 0.0}, "lowest_empty_state_shares": {"O": 0.63, "Si": 0.34, "Hf": 0.0, "Na": 0.02, "Ta": 0.0}, "threshold_shift_V": -2.13, "largest_force_left_eV_per_angstrom": 0.194, "dopants": {"Na": {"effective_coordination_number": 4.01, "oxygen_bond_angstrom": 2.358, "share_of_its_oxygens_on_Si": 0.33, "share_of_its_oxygens_on_Hf": 0.52}, "Ta": {"effective_coordination_number": 4.52, "oxygen_bond_angstrom": 1.907, "share_of_its_oxygens_on_Si": 0.2, "share_of_its_oxygens_on_Hf": 0.5}}, "Si_O_Si_bridges": 46, "oxygens_on_one_Si": 4, "O_O_bonds": 0}, "structure_from_the_learned_potentials": {"cell_angstrom": [10.5, 10.5, 28.0], "elements": "O O O Si O O Si O O Si Si Si O O Si Si O Si O Si O Si Si Si O O Si O Si O O O Si Si O O Si O O Si O O Si O O O O O O O O O O Si O Si Si O O Si O O O O O O O O Si O O O O O O O Hf Hf Hf Hf Hf Hf O Hf O Hf O O O O Hf O Hf O O O Hf O O Hf O O O O O O Hf Hf O O O O Hf Hf O O O O O O O O O O Hf O O O O O Hf Hf Hf Hf O Hf O Hf O O O O O Hf O O Na O O O Na Ta O Ta Na Na O Na Na O", "tags": "1001000010000011101111011111001000101000010000101111001100011000011101012112222121111112122211222211221111112121212121112122212122112222121212211111111111111111", "positions_angstrom": [[10.01, 0.032, 15.533], [1.394, 6.51, 7.298], [8.62, 4.161, 5.041], [0.156, 6.376, 10.856], [8.257, 10.079, 8.581], [5.277, 7.773, 5.513], [3.845, 8.242, 6.081], [9.301, 0.424, 6.479], [5.771, 8.8, 9.58], [4.896, 7.31, 8.792], [1.675, 0.043, 8.667], [8.517, 4.153, 8.169], [9.757, 8.275, 7.212], [2.667, 0.768, 7.63], [7.23, 9.53, 9.837], [6.932, 1.998, 10.848], [5.689, 2.413, 11.839], [6.628, 7.547, 6.367], [4.323, 6.671, 10.134], [2.643, 10.174, 11.742], [4.04, 2.133, 9.775], [6.744, 6.272, 13.113], [4.367, 3.67, 6.084], [4.25, 7.31, 11.686], [8.155, 7.085, 13.099], [9.683, 5.177, 11.436], [8.243, 4.515, 11.114], [10.357, 7.618, 11.888], [2.022, 5.938, 5.916], [6.277, 7.185, 7.934], [8.141, 8.576, 10.816], [3.202, 4.806, 5.949], [3.911, 0.792, 6.619], [8.727, 9.536, 7.13], [6.534, 2.565, 9.376], [3.847, 7.892, 7.685], [8.87, 8.292, 12.237], [3.892, 2.138, 5.661], [4.679, 3.568, 7.673], [0.535, 7.675, 8.019], [0.061, 2.708, 6.21], [8.23, 2.873, 11.342], [7.195, 4.681, 5.711], [7.486, 8.92, 6.299], [1.434, 8.998, 8.263], [0.747, 5.16, 5.199], [6.342, 5.71, 14.545], [3.81, 9.864, 5.838], [10.467, 6.989, 9.385], [7.055, 0.404, 10.746], [5.68, 7.355, 12.432], [3.632, 0.939, 12.101], [7.202, 4.192, 7.249], [10.064, 4.243, 5.861], [7.021, 5.096, 11.986], [2.447, 4.994, 12.135], [5.148, 2.332, 8.602], [7.341, 6.294, 5.65], [0.371, 0.977, 8.465], [4.129, 2.305, 11.377], [2.072, 0.0, 10.251], [2.702, 7.331, 5.326], [9.688, 4.899, 7.312], [8.979, 2.593, 8.286], [5.714, 4.137, 5.234], [1.625, 5.688, 10.898], [3.233, 3.6, 11.761], [8.104, 4.852, 9.546], [9.943, 1.676, 7.334], [3.475, 6.18, 12.553], [5.21, 1.019, 7.615], [3.454, 8.737, 11.762], [10.055, 0.815, 22.959], [1.273, 9.519, 17.247], [10.019, 1.904, 19.132], [1.306, 3.208, 20.943], [3.059, 4.625, 21.424], [1.306, 1.962, 22.531], [8.312, 7.207, 22.534], [8.278, 9.305, 15.312], [6.558, 4.626, 21.424], [6.595, 5.968, 16.652], [1.232, 8.27, 14.725], [8.336, 8.221, 18.868], [1.298, 1.507, 17.378], [3.1, 0.413, 17.64], [6.57, 9.566, 19.273], [8.317, 8.456, 20.951], [6.777, 10.494, 15.477], [1.308, 5.736, 21.144], [10.059, 9.871, 21.437], [1.31, 8.457, 20.951], [1.275, 2.988, 18.87], [10.063, 7.267, 18.503], [10.062, 8.503, 22.913], [3.057, 8.505, 22.907], [8.307, 1.96, 22.529], [3.056, 3.258, 22.899], [4.835, 9.61, 17.398], [4.919, 3.037, 18.806], [10.056, 3.256, 22.904], [4.807, 0.487, 21.14], [8.919, 9.456, 13.319], [10.08, 9.691, 19.336], [7.881, 7.462, 15.988], [2.855, 7.109, 18.568], [4.838, 8.165, 18.688], [3.299, 5.438, 17.423], [4.809, 5.74, 21.136], [4.839, 1.59, 17.168], [6.555, 3.256, 22.895], [3.114, 4.416, 19.247], [3.056, 9.873, 21.433], [8.252, 3.223, 18.802], [3.062, 6.062, 22.952], [6.543, 4.307, 19.407], [8.31, 0.483, 21.145], [10.043, 4.347, 19.285], [3.12, 1.9, 19.042], [3.042, 9.606, 19.274], [3.057, 0.817, 22.955], [6.713, 7.084, 18.501], [1.305, 0.485, 21.146], [4.805, 3.213, 20.94], [6.557, 9.874, 21.432], [6.582, 1.838, 19.045], [6.559, 6.063, 22.951], [1.507, 4.182, 17.208], [8.313, 3.208, 20.943], [8.31, 5.736, 21.14], [10.04, 0.512, 17.714], [6.543, 0.427, 17.6], [4.806, 1.963, 22.525], [4.81, 7.209, 22.53], [10.058, 6.061, 22.956], [10.059, 4.623, 21.428], [8.378, 9.629, 17.405], [1.309, 7.208, 22.535], [7.891, 4.539, 17.182], [6.56, 8.505, 22.904], [4.734, 6.926, 16.942], [4.808, 8.462, 20.948], [6.555, 0.816, 22.953], [1.244, 8.32, 18.842], [8.34, 1.704, 17.247], [10.108, 4.535, 15.203], [10.382, 6.494, 14.059], [2.719, 5.417, 15.462], [2.987, 10.448, 15.5], [1.508, 10.326, 12.888], [3.47, 7.569, 15.046], [1.282, 10.046, 14.874], [1.468, 2.247, 14.702], [1.353, 4.01, 15.216], [9.951, 5.475, 17.31], [4.83, 1.013, 14.811], [1.396, 4.624, 13.257], [8.386, 3.118, 15.493], [0.751, 2.194, 12.595], [4.981, 4.388, 17.241]]}, "structure_after_r2SCAN": {"cell_angstrom": [10.5, 10.5, 28.0], "elements": "O O O Si O O Si O O Si Si Si O O Si Si O Si O Si O Si Si Si O O Si O Si O O O Si Si O O Si O O Si O O Si O O O O O O O O O O Si O Si Si O O Si O O O O O O O O Si O O O O O O O Hf Hf Hf Hf Hf Hf O Hf O Hf O O O O Hf O Hf O O O Hf O O Hf O O O O O O Hf Hf O O O O Hf Hf O O O O O O O O O O Hf O O O O O Hf Hf Hf Hf O Hf O Hf O O O O O Hf O O Na O O O Na Ta O Ta Na Na O Na Na O", "tags": "1001000010000011101111011111001000101000010000101111001100011000011101012112222121111112122211222211221111112121212121112122212122112222121212211111111111111111", "positions_angstrom": [[10.232, -0.033, 15.232], [1.394, 6.51, 7.298], [8.62, 4.161, 5.041], [0.202, 6.338, 10.812], [8.257, 10.079, 8.581], [5.277, 7.773, 5.513], [3.845, 8.242, 6.081], [9.301, 0.424, 6.479], [5.75, 8.804, 9.553], [4.896, 7.31, 8.792], [1.675, 0.043, 8.667], [8.517, 4.153, 8.169], [9.757, 8.275, 7.212], [2.667, 0.768, 7.63], [7.221, 9.516, 9.816], [6.926, 1.977, 10.838], [5.688, 2.378, 11.828], [6.628, 7.547, 6.367], [4.37, 6.621, 10.109], [2.66, 10.156, 11.73], [4.043, 2.132, 9.765], [6.803, 6.294, 13.031], [4.367, 3.67, 6.084], [4.315, 7.343, 11.624], [8.224, 7.09, 12.999], [9.728, 5.144, 11.395], [8.284, 4.486, 11.096], [10.408, 7.599, 11.809], [2.022, 5.938, 5.916], [6.277, 7.185, 7.934], [8.151, 8.509, 10.705], [3.202, 4.806, 5.949], [3.911, 0.792, 6.619], [8.727, 9.536, 7.13], [6.541, 2.551, 9.361], [3.847, 7.892, 7.685], [8.928, 8.281, 12.11], [3.892, 2.138, 5.661], [4.679, 3.568, 7.673], [0.535, 7.675, 8.019], [0.061, 2.708, 6.21], [8.231, 2.849, 11.321], [7.195, 4.681, 5.711], [7.486, 8.92, 6.299], [1.434, 8.998, 8.263], [0.747, 5.16, 5.199], [6.393, 5.734, 14.452], [3.81, 9.864, 5.838], [10.455, 6.946, 9.341], [7.057, 0.38, 10.731], [5.748, 7.386, 12.364], [3.589, 0.964, 12.074], [7.202, 4.192, 7.249], [10.064, 4.243, 5.861], [7.06, 5.091, 11.942], [2.507, 5.045, 12.072], [5.148, 2.332, 8.602], [7.341, 6.294, 5.65], [0.371, 0.977, 8.465], [4.115, 2.324, 11.374], [2.055, -0.015, 10.244], [2.702, 7.331, 5.326], [9.688, 4.899, 7.312], [8.979, 2.593, 8.286], [5.714, 4.137, 5.234], [1.685, 5.695, 10.805], [3.344, 3.696, 11.706], [8.109, 4.848, 9.535], [9.943, 1.676, 7.334], [3.52, 6.248, 12.498], [5.21, 1.019, 7.615], [3.569, 8.779, 11.633], [10.256, 0.833, 22.735], [1.38, 9.455, 16.998], [10.221, 1.904, 18.907], [1.507, 3.226, 20.719], [3.259, 4.644, 21.2], [1.507, 1.981, 22.307], [8.512, 7.226, 22.31], [8.396, 9.33, 15.109], [6.759, 4.645, 21.2], [6.753, 5.984, 16.55], [1.39, 7.842, 14.698], [8.53, 8.261, 18.66], [1.496, 1.491, 17.129], [3.327, 0.438, 17.421], [6.792, 9.601, 19.054], [8.518, 8.475, 20.728], [6.932, 10.554, 15.259], [1.508, 5.754, 20.92], [10.26, 9.89, 21.213], [1.51, 8.476, 20.727], [1.473, 2.988, 18.652], [10.233, 7.265, 18.282], [10.263, 8.522, 22.69], [3.258, 8.524, 22.683], [8.508, 1.979, 22.305], [3.256, 3.276, 22.675], [5.048, 9.646, 17.227], [5.117, 3.065, 18.6], [10.257, 3.275, 22.68], [5.007, 0.506, 20.916], [8.966, 9.521, 13.094], [10.271, 9.707, 19.099], [8.01, 7.488, 15.78], [3.01, 7.122, 18.383], [5.011, 8.198, 18.502], [3.49, 5.457, 17.239], [5.01, 5.758, 20.912], [5.011, 1.622, 16.936], [6.756, 3.275, 22.671], [3.333, 4.42, 19.037], [3.256, 9.892, 21.209], [8.462, 3.254, 18.582], [3.263, 6.081, 22.728], [6.749, 4.333, 19.176], [8.51, 0.502, 20.921], [10.245, 4.353, 19.056], [3.314, 1.905, 18.821], [3.201, 9.625, 19.026], [3.258, 0.836, 22.731], [6.894, 7.122, 18.332], [1.506, 0.504, 20.922], [5.005, 3.232, 20.717], [6.758, 9.893, 21.209], [6.778, 1.865, 18.806], [6.76, 6.082, 22.728], [1.714, 4.222, 17.036], [8.514, 3.226, 20.719], [8.511, 5.755, 20.916], [10.212, 0.548, 17.48], [6.727, 0.454, 17.383], [5.006, 1.982, 22.301], [5.011, 7.228, 22.307], [10.259, 6.08, 22.733], [10.26, 4.641, 21.205], [8.569, 9.657, 17.164], [1.51, 7.227, 22.311], [8.101, 4.584, 16.978], [6.761, 8.524, 22.68], [4.901, 6.97, 16.778], [5.009, 8.48, 20.724], [6.756, 0.835, 22.729], [1.407, 8.292, 18.66], [8.543, 1.73, 17.011], [10.297, 4.103, 15.033], [10.288, 6.237, 13.975], [3.029, 5.321, 15.274], [3.212, 10.184, 15.319], [1.589, 10.077, 12.922], [3.854, 7.306, 14.712], [1.487, 9.608, 14.945], [2.19, 2.329, 14.466], [1.646, 3.955, 15.033], [10.176, 5.438, 17.067], [4.766, 1.14, 14.578], [1.444, 4.778, 13.197], [8.308, 3.15, 15.288], [0.27, 1.476, 13.389], [5.196, 4.429, 17.052]]}, "run_times": ["melt and quench of 2 cells with the learned potential PET-MAD, 64 runs (160 atoms): 1,994 to 6,026 s each on 4 vCPUs (AMD EPYC, Intel Xeon).", "r²SCAN relaxation, 127 runs (160 atoms): 106 to 1,113 s each on 16 vCPUs (AMD EPYC, Intel Xeon).", "HSE06 single point, 4 runs (160 atoms): 590 to 739 s each on 16 vCPUs (AMD EPYC, Intel Xeon)."]}